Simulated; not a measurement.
{"formula": "MnRh6SiAs3", "space_group": "P-6m2", "property": "electric field gradients and quadrupole couplings", "method": {"name": "r²SCAN", "program": "dft", "known_error": "In our tests on 74 crystals, none a known magnet or with a U, 83 quadrupole couplings lay typically 10% from the measured ones, but small ones can be far off, and in four salts with nearly degenerate d orbitals Fe's Mössbauer splittings were mostly 1.6 to 3 times too large."}, "notes": ["The gradients are for atoms at rest. Vzz is the tensor's principal value of largest size. A coupling is the size of eQVzz/h, for the isotope's tabulated quadrupole moment Q (Stone, IAEA, INDC(NDS)-0833, 2021). A site's number counts its element's sites in the structure's order.", "The gradients are those of the magnetic state, whose order, uneven filling of the orbitals or slight distortion can give a site a gradient or an asymmetry that the structure's symmetry forbids. Where it makes a site's atoms differ, the largest is given. An NQR line leaves out the hyperfine field of that order, which would split it.", "The remaining notes are on the crystal's structure and ground state.", "r²SCAN can give a metal moments that are too large, or that the real one lacks, and can choose the wrong order."], "caution": "Some of these results are doubtful; see the notes after them.", "structure": {"cell": {"a": 7.206, "c": 3.602}, "sites": [["Mn", "1a", 0, 0, 0], ["Rh", "3j", 0.5334, 0.4666, 0], ["Rh", "3k", 0.1974, 0.8026, 0.5], ["Si", "1c", "1/3", "2/3", 0], ["As", "3k", 0.814, 0.186, 0.5]], "relaxed_in": "r²SCAN", "starting_structure": "a guess, made by putting other elements into another crystal's structure, and relaxing or resizing it with learned potentials"}, "values": {"sites": {"Mn": {"Vzz_1e21_V_per_m2": -0.41, "asymmetry": 0.0, "isotope": "55Mn", "quadrupole_coupling_size_MHz": 3.25, "highest_NQR_line_MHz": 0.975}, "Rh1": {"Vzz_1e21_V_per_m2": -4.67, "asymmetry": 0.57}, "Rh2": {"Vzz_1e21_V_per_m2": 2.93, "asymmetry": 0.93}, "Si": {"Vzz_1e21_V_per_m2": -0.36, "asymmetry": 0.0}, "As": {"Vzz_1e21_V_per_m2": -7.9, "asymmetry": 0.9, "Vzz_axis": "at right angles to c", "isotope": "75As", "quadrupole_coupling_size_MHz": 59.4, "highest_NQR_line_MHz": 33.4}}}, "ground_state": {"method": "r²SCAN", "program": "dft", "energy_above_hull_meV_per_atom": 5, "magnetic_order": "ferromagnetic"}, "notes_on_the_results": {"notes": ["By Löwdin's projections, As's p orbital along the axis of Vzz holds 1.20 electrons, and the two across it 1.16 each on average. These counts move charge from anions to cations, so they compare only between sites with like neighbours, and to about 0.03 electron. In our tests an imbalance of under 0.2 electron followed the gradient poorly.", "At Mn, Rh1, Rh2 and Si, a coarser mesh of k-points may change the gradient by up to a quarter, or by 0.04 × 10²¹ V/m² where it is small.", "Where the asymmetry is near 1, Vzz's sign and axis say little."]}, "run_times": {"this_property": ["r²SCAN single point with electric field gradients, 2 runs (11 atoms, spin-polarised): 31 s (686 k-points) and 68 s (1,458 k-points) on 16 vCPUs (AMD EPYC).", "r²SCAN single point (11 atoms, 768 k-points, spin-polarised): 59 s on 16 vCPUs (AMD EPYC).", "Together these used 42 vCPU-minutes."]}}